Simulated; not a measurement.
{"formula": "Ti2PdAl", "space_group": "P4/mmm", "property": "relaxed structure and formation energy", "method": {"name": "r²SCAN", "program": "dft", "known_error": "On alloys and other crystals with few anions or none in our tests, it missed measured formation enthalpies by 0.05 eV per atom and volumes by 1.5% on average. Its competing phases and elements may have used any of our builds. Put on one zero, their energies agreed within 0.13 meV per atom in nine of ten, but about one magnetic run in fifty ended in another state."}, "notes": ["A learned potential took the relaxation's first steps, and DFT finished it. No distortion of lower symmetry was looked for, except any that an order of spins or orbitals brings, so the crystal may be unstable against one.", "The hull is built from a list of measured and predicted phases of these elements, in the same method. Most of those were relaxed by a learned potential and then loosely by DFT, which in a few left the potential's cell as it was.", "In our tests the cohesive energies of 22 transition metals missed by 0.4 eV per atom on average, and a compound carries its elements' errors in proportion.", "The states at the Fermi level are averaged over about 0.1 eV.", "The formation energy is relative to ω-Ti (lower in r²SCAN than its usual form), fcc Pd (ferromagnetic in r²SCAN, unlike the real metal; the moments lower that metal by about 10 meV per Pd atom) and fcc Al.", "Our list of phases has no other structure of this formula, so none was compared.", "r²SCAN can give a metal moments that are too large, or that the real one lacks, and can choose the wrong order."], "structure": {"cell": {"a": 3.888, "c": 4.165}, "sites": [["Ti", "2e", 0, 0.5, 0.5], ["Pd", "1a", 0, 0, 0], ["Al", "1c", 0.5, 0.5, 0]], "relaxed_in": "r²SCAN", "before_relaxation": {"source": "a calculated one from the Alexandria database", "space_group": "P4/mmm", "cell": {"a": 3.86, "c": 4.221}, "sites": [["Ti", "2e", 0, 0.5, 0.5], ["Pd", "1a", 0, 0, 0], ["Al", "1c", 0.5, 0.5, 0]]}}, "values": {"formation_energy_eV_per_atom": -0.541, "energy_above_hull_meV_per_atom": 6, "cohesive_energy_eV_per_atom": 4.81, "band_gap_eV": 0.0, "states_at_fermi_level_per_eV_per_atom": 0.57, "unenhanced_sommerfeld_coefficient_mJ_per_K2_per_mol_of_atoms": 1.35, "density_g_per_cm3": 6.04, "volume_Å3_per_atom": 15.74, "magnetic_order": "antiferromagnetic", "kind_of_order_is_decided_in_this_method": true, "net_moment_μB_per_formula_unit": 0.0, "dimensions_of_bonding": 3, "is_polar": false, "nearest_neighbours_Å": {"Pd–Al": 2.75, "Ti–Ti": 2.75}, "neighbours": {"Ti": "4 Ti at 2.75 Å, 4 Pd at 2.85 Å and 4 Al at 2.85 Å [cuboctahedron]", "Pd": "4 Al at 2.75 Å and 8 Ti at 2.85 Å [cuboctahedron]", "Al": "4 Pd at 2.75 Å and 8 Ti at 2.85 Å [cuboctahedron]"}, "shortest_distances_of_other_pairs_Å": {"Pd–Pd": 3.89, "Al–Al": 3.89}, "lowest_mixture_of_other_formulas": [{"formula": "TiPdAl", "space_group": "P6_3/mmc", "share_of_atoms": 0.562, "formation_energy_eV_per_atom": -0.691, "structure_is_by_analogy": true}, {"formula": "Ti3Al", "space_group": "P6_3/mmc", "share_of_atoms": 0.25, "formation_energy_eV_per_atom": -0.296, "structure_is_from": "the Materials Project"}, {"formula": "Ti2Pd", "space_group": "I4/mmm", "share_of_atoms": 0.188, "formation_energy_eV_per_atom": -0.453, "structure_is_from": "the Materials Project"}], "energy_above_that_mixture_meV_per_atom": 6}, "run_times": {"relaxation_and_ground_state": ["The learned potential PET-MAD, first guess at the structure, which DFT may not use (4 atoms): 12 s on 4 vCPUs (AMD EPYC).", "r²SCAN single point, 13 runs: from 5 s (4 atoms, 128 k-points, spin-polarised) to 26 s (16 atoms, 160 k-points, spin-polarised, light settings) on 4 vCPUs (AMD EPYC), summing to 2.4 min.", "r²SCAN single point, 6 runs (spin-polarised): from 9 s (16 atoms, 196 k-points, light settings) to 42 s (16 atoms, 864 k-points) on 16 vCPUs (AMD EPYC), summing to 2.4 min.", "r²SCAN relaxation (4 atoms, 588 k-points, spin-polarised, 6 steps): 14 s on 4 vCPUs (AMD EPYC).", "r²SCAN relaxation, 7 runs (spin-polarised): from 13 s (4 atoms, 3,168 k-points, 5 steps) to 45 s (16 atoms, 864 k-points, 5 steps) on 16 vCPUs (AMD EPYC), summing to 2.7 min.", "r²SCAN single point, 2 runs (spin-polarised, light settings): 16 s (8 atoms, 294 k-points) and 27 s (4 atoms, 490 k-points) on 4 vCPUs (AMD EPYC).", "r²SCAN single point with band energies (8 atoms, 1,728 k-points, bands at 178 k-points, spin-polarised): 25 s on 16 vCPUs (AMD EPYC).", "Together these used 1.7 vCPU-hours."]}}